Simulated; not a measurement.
{"formula": "Na3Fe2SnO6", "space_group": "C2", "property": "effective masses", "method": {"name": "r²SCAN+U without spin–orbit coupling or phonons, as the bare bands' conductivity masses, averaged over each edge's carriers at 300 K", "program": "The DFT code and BoltzTraP2 26.3.1"}, "notes": ["A carrier's mass is the harmonic mean over directions.", "The distance to the next band is the least at one k-point, among the states within 0.1 eV of the edge.", "The masses are averaged over magnetic domains.", "The moments are held in their order, which a real crystal may have lost at 300 K. Another order, even of nearly the same energy, can halve or double a heavy mass.", "Values are capped at 50 mₑ. A heavier mass is only rough, and the interpolation's noise can make it far too light.", "These masses can depend strongly on the U, and with the same U two codes differed by a quarter in one of our tests. Real carriers in such a crystal may hop as small polarons, which are left out.", "The remaining notes are on the crystal's structure and ground state.", "In our tests on oxides, the gap in r²SCAN with a U missed measured ones by 0.5 eV on average, and was about as often too wide as too narrow.", "r²SCAN+U can choose the wrong magnetic order, or give one to a crystal that really has none.", "With a U, an order of the d orbitals can distort a crystal far more than it really does."], "caution": "Some of these results are doubtful; see the notes after them.", "structure": {"cell": {"a": 5.361, "b": 9.391, "c": 5.641, "beta": 108}, "sites": [["Na", "2a", 0, 0, 0], ["Na", "2a", 0, 0.3238, 0], ["Na", "2a", 0, 0.6682, 0], ["Fe", "2b", 0, 0.1633, 0.5], ["Fe", "2b", 0, 0.8342, 0.5], ["Sn", "2b", 0, 0.4965, 0.5], ["O", "4c", 0.2266, 0.664, 0.7013], ["O", "4c", 0.244, 0.9876, 0.7114], ["O", "4c", 0.2456, 0.3388, 0.7071]], "relaxed_in": "r²SCAN+U (U = 2.5 eV on Fe)", "starting_structure": "a calculated one from the Alexandria database"}, "values": {"electron_mass_mₑ": 23, "electron_masses_by_direction_mₑ": {"along b": 10, "along a": 28, "normal to the ab plane": "over 50"}, "electron_density_of_states_mass_mₑ": 15, "effective_density_of_conduction_states_at_300_K_per_cm3": 1.4e+21, "distance_to_the_next_conduction_band_of_its_spin_eV": 0.04, "hole_mass_mₑ": "over 50", "hole_masses_by_direction_mₑ": {"at 11° from the normal to the ab plane": "over 50", "along b": "over 50", "at 11° from a": "over 50"}, "hole_density_of_states_mass_mₑ": 36, "effective_density_of_valence_states_at_300_K_per_cm3": 5.5e+21, "distance_to_the_next_valence_band_of_its_spin_eV": 0.94}, "ground_state": {"method": "r²SCAN+U", "program": "dft", "energy_above_hull_meV_per_atom": 1, "magnetic_order": "antiferromagnetic"}, "notes_on_the_results": {"notes": ["Electrons: 10.5 mₑ along b, 27.7 along a and 700 normal to the ab plane, with a harmonic mean of 22.5. Their density-of-states mass, with all bands and valleys, is 14.8 mₑ. At the edge's own wavevector, the next band of its spin lies 0.11 eV higher. Among the states within 0.1 eV of the edge, that vertical distance falls to about 0.04 eV.", "Holes: 390 mₑ at 11° from the normal to the ab plane, 450 along b and 6500 at 11° from a, with a harmonic mean of 600. Their density-of-states mass, with all bands and valleys, is 36.4 mₑ. At the edge's own wavevector, the next band of its spin lies 1.02 eV lower. Among the states within 0.1 eV of the edge, that vertical distance falls to about 0.94 eV.", "The magnetic cell is twice as large as the crystal's primitive cell. That folds the bands, so the next band can be the same one, brought from another wavevector.", "The remaining notes are on the crystal's structure and ground state.", "The crystal's relaxation began in space group C2/m with 12 atoms in the primitive cell, and didn't keep that symmetry.", "The lowest calculated mixture of competing phases rests on the fitted energy of Fe, with which that metal's compounds are usually off by 0.1 eV for each of its atoms, and seldom by over 0.3. Alloys and other metal-rich compounds of Fe are left out in r²SCAN+U, and one of them might lower the mixture."], "on_the_method": {"known_error": "We have no test on magnets or on bands as narrow as its electrons' and holes', whose masses depend strongly on the functional and the U, and whose real carriers often hop as small polarons."}}, "run_times": {"this_property": ["r²SCAN+U single point with band energies, 4 runs (24 atoms, 144 k-points, spin-polarised): from 2.0 min (bands at 153 k-points) to 4.8 min (bands at 320 k-points) on 16 vCPUs (Intel Xeon), summing to 14 min.", "BoltzTraP2, band interpolation and Boltzmann transport (24 atoms, 8 bands, 222 irreducible k-points): 4 s on 4 vCPUs (AMD EPYC).", "Together these used 3.6 vCPU-hours."]}}